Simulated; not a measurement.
{"formula": "BiIn2AlSe6", "space_group": "C2/c", "property": "one free layer's structure and bands, and the energy to peel it off the crystal", "method": {"name": "r²SCAN+rVV10, with HSE06 for the gap that is marked so", "program": "dft", "known_error": "In our tests its exfoliation energies lay within the wide scatter of measurements for three crystals and 35% under the one measurement for a fourth, the gaps of 11 monolayers were on average a fifth narrower than tunnelling spectra give on a substrate (which itself narrows them), and the ionisation energies of three dichalcogenides were within 0.15 eV of the usual values on a substrate, so that with the narrow gaps their affinities came out 0.4 to 0.6 eV too large, while wide-gap BN's ionisation energy was 1.5 eV too small. Those tests were all without HSE06."}, "notes": ["X lies along the layer's a, and Y along its b.", "The layer's other figures leave out spin–orbit coupling.", "The layer was relaxed with about 14 Å of vacuum between its images, keeping its symmetry, and wasn't tested for distortions or unstable vibrations. Its cell is converged to about 0.3% by its stress, with any steps made between relaxations in fixed cells.", "The space group and the ground state are the bulk crystal's, as are the sizes of the errors in the later notes, though their warnings about the method hold for the layer too.", "The remaining notes are on the crystal's structure and ground state.", "Without spin–orbit coupling, the gap in r²SCAN+rVV10 of a compound of Pb, Bi or Po can be far wider than the real one, as it is in PbTe and Bi₂Te₃.", "With spin–orbit coupling a gap in r²SCAN+rVV10 is usually too narrow, so it needn't be nearer the real one than the gap without."], "caution": "Some of these results are doubtful; see the notes after them.", "values": {"exfoliation_energy_meV_per_Å2": 15.9, "exfoliation_energy_meV_per_atom": 77, "exfoliation_energy_without_relaxing_the_layer_meV_per_Å2": 23.7, "layer_band_gap_eV": 1.92, "layer_gap_is_direct": false, "layer_least_direct_gap_eV": 2.06, "layer_valence_top_at": "a point 0.3 of the way from Γ to X", "layer_conduction_bottom_at": "Γ", "layer_band_gap_hse06_eV": 2.36, "layer_band_gap_with_spin_orbit_eV": 1.63, "layer_ionisation_energy_eV": 6.05, "layer_electron_affinity_eV": 4.13, "layer_magnetic_order": "none", "layer_thickness_between_outermost_nuclei_Å": 3.32, "layer_strain_when_freed_percent": {"least": -0.3, "greatest": 1.3}, "layer_spacing_in_the_crystal_Å": 6.01, "shortest_contact_between_layers_Å": 3.19}, "structure": {"free_layer": {"layer_group_in_its_standard_setting": "p2/b11", "cell": {"a": 7.096, "b": 13.733, "gamma": 90.0}, "columns": ["element", "x", "y", "height_Å"], "atoms": [["Bi", 0.25, 0.5818, 0.0], ["Bi", 0.75, 0.4182, 0.0], ["In", 0.4466, 0.9047, -0.995], ["In", 0.9466, 0.0953, -0.995], ["In", 0.0534, 0.9047, 0.995], ["In", 0.5534, 0.0953, 0.995], ["Al", 0.25, 0.3321, 0.0], ["Al", 0.75, 0.6679, 0.0], ["Se", 0.0839, 0.9252, -1.662], ["Se", 0.5839, 0.0748, -1.662], ["Se", 0.0454, 0.2637, -1.65], ["Se", 0.5454, 0.7363, -1.65], ["Se", 0.404, 0.4382, -1.593], ["Se", 0.904, 0.5618, -1.593], ["Se", 0.096, 0.4382, 1.593], ["Se", 0.596, 0.5618, 1.593], ["Se", 0.4546, 0.2637, 1.65], ["Se", 0.9546, 0.7363, 1.65], ["Se", 0.4161, 0.9252, 1.662], ["Se", 0.9161, 0.0748, 1.662]], "relaxed_in": "r²SCAN+rVV10"}, "bulk_crystal": {"cell": {"a": 12.941, "b": 13.558, "c": 7.114, "beta": 111.82}, "sites": [["Bi", "4e", 0, 0.0926, 0.25], ["In", "8f", 0.1039, 0.4107, 0.1407], ["Al", "4e", 0, 0.8284, 0.25], ["Se", "8f", 0.1316, 0.0656, 0.6798], ["Se", "8f", 0.1309, 0.2299, 0.0687], ["Se", "8f", 0.1248, 0.4121, 0.5242]], "relaxed_in": "r²SCAN+rVV10", "starting_structure": "a calculated one from the Alexandria database"}}, "ground_state": {"method": "r²SCAN+rVV10", "program": "dft", "energy_above_hull_meV_per_atom": 71, "magnetic_order": "none"}, "notes_on_the_results": {"notes": ["Where the edges lie is less sure than the gap, since other valleys may come close.", "In HSE06, by the DFT code, at the same positions and without spin–orbit coupling, the layer's gap is 2.36 eV, indirect by 0.12 eV. The crystal's gap in HSE06 is 1.85 eV.", "In the DFT code's r²SCAN+rVV10, the layer's gap is 1.63 eV with spin–orbit coupling and 1.92 eV without. The edges weren't searched for, so the gap with it may be narrower.", "The shortest contact between the crystal's layers is In–Se, which may be partly a chemical bond, unlike those in the van der Waals crystals of our tests.", "The remaining notes are on the crystal's structure and ground state.", "The ground state's band edges weren't searched for again with spin–orbit coupling, so its gap with that may be too wide."]}, "run_times": {"this_property": ["r²SCAN+rVV10 single point, 16 runs (20 atoms, 40 k-points): 10 to 17 s each on 16 vCPUs, summing to 3.5 min.", "r²SCAN+rVV10 single point, 3 runs (20 atoms, cell with vacuum): from 24 s (4 k-points) to 89 s (8 k-points) on 4 vCPUs (Intel Xeon), summing to 2.7 min.", "r²SCAN+rVV10 relaxation in a fixed cell, 4 runs (20 atoms, 8 k-points, cell with vacuum): from 24 s (6 steps) to 29 s (9 steps) on 16 vCPUs (AMD EPYC), summing to 1.8 min.", "r²SCAN+rVV10 single point with band energies, 12 runs (20 atoms, cell with vacuum): from 31 s (6 k-points, bands at 28 k-points) to 82 s (8 k-points, bands at 28 k-points) on 16 vCPUs, summing to 9.5 min.", "HSE06 single point with band energies, 2 runs (20 atoms): 42 s (24 k-points, bands at 5 k-points) and 94 s (4 k-points, bands at 2 k-points, cell with vacuum) on 32 vCPUs (Intel Xeon).", "r²SCAN+rVV10+SOC single point with band energies (20 atoms, 4 k-points, bands at 14 k-points, cell with vacuum): 59 s on 16 vCPUs (AMD EPYC).", "Together these used 5.6 vCPU-hours."]}}